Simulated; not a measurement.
{"reaction": "Ba(Me-amd)2 + H2O → Ba(OH)(Me-amd) + HMe-amd", "what": "Exchange of Me-amd in bis(N,N'-dimethylacetamidinato)barium with H2O, in the gas", "ligands": {"Me-amd": "N,N'-dimethylacetamidinato", "OH": "hydroxo"}, "about": "Each species is calculated as one uncharged molecule in vacuum, in its lowest form found, whatever its form in a real solid, liquid or vapour. Molecules are chosen to fill series, and some have never been made.", "series": ["Exchange of Me-amd in M(Me-amd)2 with H2O, in the gas", "Exchange of X in BaX2 with H2O, in the gas"], "method": {"program": "The DFT code, in Gaussian basis sets, with all electrons and scalar relativity (X2C).", "structures": "Shapes, conformers and spins were searched with the learned potential OrbMol-v2. The lowest few of each spin were then relaxed in PBE0-D3(BJ), which also gave the harmonic vibrations. That used x2c-TZVPPall on C and H, and the energies' basis on other atoms.", "energies": "Single points on those structures, each with a search for lower electronic states, in x2c-TZVPPall (quadruple zeta from K on) with added diffuse functions, and with no counterpoise correction. Open shells are unrestricted, and so is a singlet where that lowers it. Each species has the spin that is lowest in ωB97M-V, which is the main method. ωB97M(2) is a double hybrid.", "CCSD(T)": "On restricted Hartree–Fock orbitals, in x2c-TZVPPall, plus MP2's change on going to x2c-QZVPPall with added diffuse functions. Hf to Hg instead have cc-pwCVTZ-PP and cc-pwCVQZ-PP, with core potentials. The valence is correlated, with any shells just under it, and the rest is frozen. It isn't extrapolated to a complete basis.", "thermal_terms": "An ideal gas at 1 bar, of rigid rotors with PBE0-D3(BJ)'s unscaled harmonic vibrations. The entropy of modes under about 100 cm⁻¹ is damped by Grimme's formula. Only one conformer counts, so entropies and free energies of floppy molecules are rough. All the methods share these terms, and the spin–orbit shift.", "charges_and_bond_orders": "Intrinsic charges and spin populations come from the DFT code's own form of intrinsic atomic orbitals, and bond orders are Wiberg–Mayer indices in similar orbitals.", "spin_orbit_coupling": "Its shift is that of self-consistent two-component PBE0, in a triple-zeta basis with spin–orbit core potentials on heavy atoms. A light degenerate radical has its first-order lowering instead, and a free F, Cl or Br atom has its hydride's shift plus that lowering (an atom's from the DFT code's built-in PBE atom)."}, "check_against_measurements": "This reaction counts as unchecked, as the check had too few cases like it. On 30 measured exchange enthalpies (nearly all the mean, per ligand, of replacing all of a centre's halides, methyls or hydrides with HF or water), ωB97M-V is off by a mean of 5 kJ/mol (11%), and passes the marks that were set beforehand.", "check_of_the_search": "Of 139 random reactions that were searched again, with 2.5 times the effort and other random starts, 0 of 263 species and 2 of 32 saddles came out over 4 kJ/mol lower. The largest fall in a barrier was 41 kJ/mol (13%). The reaction enthalpies moved by a mean of 0.1 kJ/mol (0.04%). That leaves out 1 whose repeat hadn't ended.", "products_less_reactants": {"enthalpy_at_298_K_kJ_per_mol": {"ωB97M-V": 11.6, "PBE0-D3(BJ)": 11.5, "r²SCAN-D4": 7.3, "ωB97M(2)": 14.1, "CCSD(T)": 19.7}, "agreement": "The 5 values agree on its sign. They span 12 kJ/mol, or 107% of ωB97M-V's.", "its_parts_kJ_per_mol": {"ωB97M-V electronic energy": 9.3, "spin–orbit shift": -0.1, "PBE0-D3(BJ) zero-point energy": 6.3, "heating to 298 K": -3.9}, "PBE0-D3(BJ)_entropy_at_298_K_J_per_mol_K": 41, "ωB97M-V_Gibbs_energy_at_1_bar_kJ_per_mol": {"298 K": -1, "500 K": -11, "700 K": -22}, "D3(BJ)_dispersion's_part_of_PBE0's_value_kJ_per_mol": 5.7}, "barrier": {"path": "One step, in the reactant's spin, in which one molecule of the co-reactant binds to the centre, and passes a hydrogen to the leaving ligand's donor atom. No other mechanism was searched, and one may be faster. Any complex of the two reactants isn't calculated here. Where a Lewis acid meets a base such as NH3 or H2O, the barrier from their complex can be higher by 100 kJ/mol or more.", "search": "It's the lowest found in 24 tries with the learned potential OrbMol-v2, refined in PBE0-D3(BJ). Only the potential's own saddle, which lies close by, was followed downhill to both sides.", "check_against_measurements": "This kind of step is unchecked, as the check had no such case. A check on 9 measured activation energies (of β-hydride elimination from alkyls of B, Al and Ga, and of the decay of SiH4, Si2H6 and GeH4) missed its marks, as only 5 gave a saddle in PBE0. With ωB97M-V added for such saddles, 9 of the same cases give one, and ωB97M-V is off by a mean of 10 kJ/mol (6.3%), and most on Si2H6, whose saddle lies under its products. Its changes between like molecules are 83% off, and too few are clear for a verdict.", "notes": ["The saddle lies below the separate reactants, which first bind to each other.", "In enthalpy the saddle lies below the separate products, so parting those takes more than this barrier."], "from_the_separate_reactants_to_the_saddle_without_tunnelling": {"enthalpy_at_298_K_kJ_per_mol": {"ωB97M-V": -71.6, "PBE0-D3(BJ)": -77.4, "r²SCAN-D4": -82.9, "ωB97M(2)": -70.7, "CCSD(T)": -68.6}, "agreement": "The 5 values agree on its sign. They span 14 kJ/mol, or 20% of ωB97M-V's.", "its_parts_kJ_per_mol": {"ωB97M-V electronic energy": -65.5, "spin–orbit shift": 0.1, "PBE0-D3(BJ) zero-point energy": -1.8, "heating to 298 K": -4.4}, "PBE0-D3(BJ)_entropy_at_298_K_J_per_mol_K": -142, "ωB97M-V_Gibbs_energy_at_1_bar_kJ_per_mol": {"298 K": -29, "500 K": 0, "700 K": 30}, "D3(BJ)_dispersion's_part_of_PBE0's_value_kJ_per_mol": -8.0}, "saddle_in_PBE0-D3(BJ)": {"imaginary_wavenumber_cm⁻¹": 587, "breaking": [{"bond": "O–H", "length_Å": 1.175, "order": 0.46}, {"bond": "Ba–N", "length_Å": 3.096, "order": 0.04}], "forming": [{"bond": "N–H", "length_Å": 1.316, "order": 0.41}, {"bond": "Ba–O", "length_Å": 2.548, "order": 0.13}], "moving_hydrogen's_intrinsic_charge_e": 0.32, "centre's_intrinsic_charge_e": 1.86, "atoms_Å": "Ba 0.000 0.000 0.000; C 4.059 1.549 -0.079; N 2.993 0.653 -0.449; C 3.176 -0.669 -0.488; C 4.543 -1.264 -0.275; N 2.137 -1.444 -0.701; C 2.339 -2.866 -0.813; H 4.891 1.563 -0.795; H 4.477 1.340 0.912; H 3.651 2.562 -0.047; H 4.798 -1.910 -1.118; H 5.320 -0.513 -0.170; H 4.548 -1.895 0.616; H 1.371 -3.359 -0.930; H 2.820 -3.315 0.067; H 2.942 -3.146 -1.687; C -3.496 -1.714 -0.089; N -2.364 -1.050 0.499; C -2.323 -0.834 1.808; C -3.438 -1.261 2.730; N -1.255 -0.221 2.306; C -1.185 0.022 3.720; H -4.443 -1.171 0.041; H -3.337 -1.802 -1.167; H -3.655 -2.735 0.285; H -4.263 -1.734 2.205; H -3.825 -0.398 3.276; H -3.059 -1.960 3.479; H -1.987 0.675 4.095; H -0.242 0.522 3.953; H -1.213 -0.894 4.328; O 1.044 1.789 -1.483; H 2.021 1.271 -1.085; H 1.240 2.378 -2.208"}}, "rates": {"method": "Transition-state theory for this one path, with no tunnelling or recrossing, for a free precursor molecule in 100 Pa of the co-reactant. It's capped where the step or its reverse would outrun the collisions of hard spheres 5 Å across. Where the two bind by over about 90 kJ/mol, most of the precursor can be held as their complex, and reacts more slowly than this. It's the forward rate alone, in the high-pressure limit, so a small molecule at a reactor's pressure can be far slower, and a surface far faster. The rates aren't checked against measurements, and an error of 10 kJ/mol changes one 8-fold at 300 °C. The methods share their entropies, whose error can be tenfold too, and isn't in the spread.", "200 °C": {"log10_of_the_rate_per_s": {"ωB97M-V": 7.0, "PBE0-D3(BJ)": 7.0, "r²SCAN-D4": 7.0, "ωB97M(2)": 7.0, "CCSD(T)": 6.8}, "spread_across_methods_in_powers_of_ten": 0.1, "at the cap that the reactants' meeting sets": ["ωB97M-V", "PBE0-D3(BJ)", "r²SCAN-D4", "ωB97M(2)"]}, "300 °C": "In every method it's at the cap that the reactants' meeting sets, 10^6.9 per s, so the energies don't limit it.", "400 °C": "In every method it's at the cap that the reactants' meeting sets, 10^6.9 per s, so the energies don't limit it."}, "species": [{"species": "Ba(Me-amd)2", "name": "bis(N,N'-dimethylacetamidinato)barium", "formula": "C8H18BaN4", "spin": "singlet", "starts_relaxed": {"by the learned potential": 32, "by DFT, until clearly higher": 2}, "in_PBE0-D3(BJ)": {"bonds_to_the_centre": [{"ligand": "Me-amd", "count": 2, "binds": "by 2 of its 2 possible donor atoms", "distances_Å": {"Ba–N": [2.63, 2.651]}, "sum_of_those_bonds'_orders": 0.31, "ligand's_intrinsic_charge_e": -0.93}], "angles_degrees": {"N–Ba–N": [51, 140, 141, 147, 149]}, "centre's_charge_e": {"intrinsic": 1.86, "Bader": 1.63}, "dipole_moment_D": 0.24, "highest_filled_level_eV": -5.09, "orbital_gap_eV": 4.45, "zero_point_energy_kJ_per_mol": 681.5, "entropy_at_298_K_J_per_mol_K": 588, "strongest_harmonic_infrared_bands_[cm⁻¹,km/mol]": [[1214, 266], [1428, 400], [1573, 1063], [2964, 591], [3081, 171]], "atoms_Å": "Ba 0.000 0.000 0.000; C 2.848 2.519 -0.813; N 2.217 1.232 -0.696; C 2.886 0.129 -1.018; C 4.311 0.172 -1.513; N 2.268 -1.041 -0.894; C 2.979 -2.242 -1.238; H 3.149 2.773 -1.839; H 3.738 2.634 -0.178; H 2.142 3.291 -0.498; H 4.384 -0.312 -2.489; H 4.698 1.182 -1.599; H 4.959 -0.391 -0.837; H 2.333 -3.106 -1.067; H 3.886 -2.405 -0.638; H 3.288 -2.285 -2.293; C -3.726 0.345 -1.129; N -2.629 0.198 -0.211; C -2.856 0.154 1.097; C -4.246 0.252 1.674; N -1.814 0.021 1.913; C -2.043 -0.026 3.331; H -4.294 1.277 -0.994; H -3.337 0.366 -2.149; H -4.449 -0.482 -1.089; H -5.015 0.341 0.912; H -4.316 1.116 2.339; H -4.462 -0.628 2.284; H -2.521 0.880 3.732; H -1.086 -0.129 3.847; H -2.664 -0.877 3.649"}}, {"species": "H2O", "name": "water", "formula": "H2O", "smiles": "O", "spin": "singlet"}, {"species": "Ba(OH)(Me-amd)", "name": "(N,N'-dimethylacetamidinato)(hydroxo)barium", "formula": "C4H10BaN2O", "spin": "singlet", "starts_relaxed": {"by the learned potential": 32, "by DFT, until clearly higher": 1}, "in_PBE0-D3(BJ)": {"bonds_to_the_centre": [{"ligand": "OH", "count": 1, "distances_Å": {"Ba–O": 2.252}, "bond_order": 0.34, "relaxed_force_constant_N_per_m": 177, "ligand's_intrinsic_charge_e": -0.98}, {"ligand": "Me-amd", "count": 1, "binds": "by 2 of its 2 possible donor atoms", "distances_Å": {"Ba–N": [2.615, 2.618]}, "sum_of_those_bonds'_orders": 0.36, "ligand's_intrinsic_charge_e": -0.91}], "angles_degrees": {"N–Ba–N": [52], "N–Ba–O": [121, 122]}, "centre's_charge_e": {"intrinsic": 1.89, "Bader": 1.6}, "dipole_moment_D": 3.47, "highest_filled_level_eV": -5.12, "orbital_gap_eV": 4.32, "zero_point_energy_kJ_per_mol": 371.9, "entropy_at_298_K_J_per_mol_K": 457, "strongest_harmonic_infrared_bands_[cm⁻¹,km/mol]": [[337, 272], [460, 198], [1429, 200], [1578, 533], [2967, 275]], "atoms_Å": "Ba 0.000 0.000 0.000; O -0.064 2.237 0.251; H -0.261 3.149 0.453; C -3.371 -1.635 -0.970; N -2.193 -1.419 -0.173; C -2.135 -1.872 1.072; C -3.267 -2.645 1.702; N -1.039 -1.614 1.777; C -0.960 -2.063 3.139; H -3.239 -1.153 -1.941; H -4.285 -1.209 -0.533; H -3.573 -2.696 -1.175; H -2.896 -3.582 2.121; H -4.063 -2.871 0.999; H -3.691 -2.075 2.532; H -1.763 -1.673 3.781; H -0.978 -3.158 3.240; H -0.018 -1.726 3.577"}}, {"species": "HMe-amd", "name": "N,N'-dimethylacetamidine", "formula": "C4H10N2", "smiles": "CN=C(C)NC", "spin": "singlet"}], "run_times": ["search over shapes, conformers and spins, with the learned potential OrbMol-v2, 4 runs (3 to 31 atoms): 13 to 207 s each on 4 vCPUs (AMD EPYC).", "PBE0-D3(BJ) relaxations and vibrations, in the DFT code (31 atoms): 495 s on 16 vCPUs (AMD EPYC).", "single points in four functionals, with PBE0's charges and bond orders, in the DFT code, 2 runs (31 to 34 atoms): 191 to 321 s each on 16 vCPUs (AMD EPYC).", "PBE0-D3(BJ) relaxations and vibrations, in the DFT code, 2 runs (3 to 16 atoms): 7 to 44 s each on 4 vCPUs (AMD EPYC).", "single points in four functionals, with PBE0's charges and bond orders, in the DFT code, 2 runs (3 to 16 atoms): 13 to 51 s each on 4 vCPUs (AMD EPYC).", "PBE0-D3(BJ) relaxations and vibrations, in the DFT code (18 atoms): 275 s on 8 vCPUs (AMD EPYC).", "single points in four functionals, with PBE0's charges and bond orders, in the DFT code (18 atoms): 163 s on 8 vCPUs (AMD EPYC).", "PBE0 single points without and with spin–orbit coupling, in the DFT code, 2 runs (31 to 34 atoms): 26 to 38 s each on 16 vCPUs (AMD EPYC, Intel Xeon).", "CCSD(T) in a triple-zeta basis, and MP2 in a quadruple-zeta one, in the DFT code, 2 runs (31 to 34 atoms): 64 to 71 s each on one H200.", "PBE0 single points without and with spin–orbit coupling, in the DFT code, 2 runs (3 to 16 atoms): 3 to 6 s each on 4 vCPUs (AMD EPYC).", "CCSD(T) in a triple-zeta basis, and MP2 in a quadruple-zeta one, in the DFT code (3 atoms): 3 s on 4 vCPUs (AMD EPYC).", "PBE0 single points without and with spin–orbit coupling, in the DFT code (18 atoms): 15 s on 8 vCPUs (AMD EPYC).", "CCSD(T) in a triple-zeta basis, and MP2 in a quadruple-zeta one, in the DFT code (18 atoms): 347 s on 32 vCPUs (AMD EPYC).", "CCSD(T) in a triple-zeta basis, and MP2 in a quadruple-zeta one, in the DFT code (16 atoms): 42 s on 16 vCPUs (AMD EPYC).", "search for the saddle point, with the learned potential OrbMol-v2 (34 atoms): 1,030 s on 4 vCPUs (AMD EPYC).", "PBE0-D3(BJ) saddle search and vibrations, in the DFT code (34 atoms): 407 s on 16 vCPUs (AMD EPYC)."]}